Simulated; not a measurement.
{"formula": "VRhGa", "space_group": "P-62m", "property": "magnetic ground state among collinear orders", "method": {"name": "r²SCAN", "program": "dft", "known_error": "On metals of V to Ni other than oxides and halides in our tests, it told rightly whether a magnet has a net moment or is an antiferromagnet in 82 of 96, made strong magnets' net moments 14% too large on average, and gave moments to 13 of 22 that have no magnetic order. Its competing phases and elements may have used any of our builds. Put on one zero, their energies agreed within 0.13 meV per atom in nine of ten, but about one magnetic run in fifty ended in another state."}, "notes": ["The moments are spins alone, and a site's is that within a sphere whose radius is about 0.4 of its atom's shortest bond.", "A label such as Rh1 counts that element's sites, in the structure's order.", "Plain r²SCAN's moments in the antiferromagnetic metals that we tested were about right where the measured ones are large, but 1 to 2 μB too high where those are about 2 μB or less. Plain r²SCAN also gives moments, small or large, to many metals that have no magnetic order."], "caution": "Some of these results are doubtful; see the notes after them.", "values": {"magnetic_order": "antiferromagnetic", "kind_of_order_is_decided_in_this_method": true, "net_moment_μB_per_formula_unit": 0.0, "site_moments_μB": {"V": [0.99, -0.99], "Rh1": [0.13, -0.13]}, "list_of_orders": [{"order": "the ground state's order (spins opposed in all of the V–V pairs at 2.75 Å, none at 3.99 Å and none at 4.52 Å)", "energy_meV_per_magnetic_atom": -43}, {"order": "spins opposed in all of the V–V pairs at 2.75 Å, 2/3 at 3.99 Å and 2/3 at 4.52 Å", "energy_meV_per_magnetic_atom": -39}, {"order": "spins opposed in all of the V–V pairs at 2.75 Å, 2/3 at 3.99 Å and none at 4.52 Å", "energy_meV_per_magnetic_atom": -31}, {"order": "no moments", "energy_meV_per_magnetic_atom": 0}]}, "structure": {"cell": {"a": 7.213, "c": 2.775}, "sites": [["V", "3f", 0.3615, 0, 0], ["Rh", "1a", 0, 0, 0], ["Rh", "2d", "1/3", "2/3", 0.5], ["Ga", "3g", 0.6983, 0, 0.5]], "relaxed_in": "r²SCAN", "starting_structure": "a calculated one from the Open Quantum Materials Database"}, "ground_state": {"method": "r²SCAN", "program": "dft", "energy_above_hull_meV_per_atom": 42}, "notes_on_the_results": {"notes": ["By their coarse meshes of k-points, the list's energies can be several meV off.", "Spins are opposed in all of the V–V pairs at 2.77 Å and in none at 4.00 Å. The spins form alternating (001) layers, 2.8 Å apart. Only some starts reach its moments, and DFT often gives such a metal moments that the real one lacks, so this one's may not be real.", "This is the lowest state found from nine collinear starts. The list's distances and energies, per V, are from rougher runs with fewer k-points, on the structure relaxed from parallel spins. With the two compared states relaxed and with the full k-points, this state lies 46 meV per V below the state without moments."]}}